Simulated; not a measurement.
{"formula": "MnF3", "space_group": "C2/c", "property": "refractive index and optical absorption", "method": {"name": "r²SCAN+U by independent particles, moved to HSE06's gap, without excitons, local fields, phonons or spin–orbit coupling", "program": "dft", "known_error": "We have no test on magnets, and in our tests on 54 other crystals with direct gaps over 1.2 eV, it missed the refractive index measured below the gap by 3% on average."}, "notes": ["The onsets share the error of HSE06's gap. In our tests on 44 magnetic insulators of 3d metals, HSE06 missed the measured gap, mostly an edge of absorption, by 0.7 eV on average, and was usually too wide.", "Coordinates of k are in the reciprocal axes of the conventional cell.", "The remaining notes are on the crystal's structure and ground state.", "In our tests on five chlorides and bromides, the gap in r²SCAN with a U was up to 1.5 eV too narrow. We have tested no fluoride, whose gap may be several eV too narrow.", "r²SCAN+U can choose the wrong magnetic order, or give one to a crystal that really has none."], "caution": "Some of these results are doubtful; see the notes after them.", "structure": {"cell": {"a": 8.902, "b": 5.048, "c": 5.514, "beta": 125.23}, "sites": [["Mn", "4c", 0.25, 0.25, 0], ["F", "4e", 0, 0.6304, 0.25], ["F", "8f", 0.1929, 0.0378, 0.2606]], "relaxed_in": "r²SCAN+U (U = 1.7 eV on Mn)", "starting_structure": "a measured one from the Crystallography Open Database"}, "values": {"refractive_index_at_long_wavelengths": 1.74, "electronic_permittivity": 3.04, "refractive_index_at_589_nm": 1.88, "refractive_index_at_589_nm_by_polarisation": {"at 21° from a": 1.73, "at 14° from c": 1.94, "along b": 1.97}, "birefringence_at_long_wavelengths": 0.148, "birefringence_at_589_nm": 0.24, "abbe_number": null, "onset_of_direct_absorption_at_1_per_μm_eV": 2.38, "onset_above_band_gap_eV": 0.01, "onset_of_direct_absorption_at_10_per_μm_eV": 3.44, "direct_absorption_at_589_nm_per_μm": 0, "efficiency_of_an_ideal_solar_cell_0.5_μm_thick_by_direct_absorption_percent": 14.6}, "ground_state": {"method": "r²SCAN+U", "program": "dft", "energy_above_hull_meV_per_atom": 0, "magnetic_order": "ferromagnetic"}, "notes_on_the_results": {"notes": ["Every transition is moved up by 1.64 eV, which makes the least direct gap 2.38 eV, as in HSE06. That is also its band gap.", "The transition across r²SCAN+U's least direct gap, at the zone-boundary point k = (1, 0, 0), is forbidden or nearly so: its Kane energy 2|p|²/m is under 0.01 eV. No transition at that point up to 3.0 eV higher has a mean Kane energy of 1 eV.", "Some polarisation reaches 1 per μm at 2.38 eV, and at 2.92 eV all of them do, a spread of 0.54 eV.", "Up to 9 eV, the mean ε₂, smoothed, has peaks of 4.2 at 3.9 eV, 0.82 at 5.2 eV, 0.83 at 6.9 eV and 3.1 at 8.3 eV.", "The mean index rises by 0.1391 from 656 to 486 nm, for an Abbe number of 6.3, which doesn't count, since the crystal absorbs at or near those wavelengths.", "Sunlight (AM1.5G) offers 7.8 mA/cm² above the band gap of 2.38 eV, of which a film 500 nm thick on a mirror, with no reflection at its front, absorbs 7.6. With only the radiative loss of a perfect absorber with that gap, a film's efficiency would be 14.6%. That is as uncertain as the absorption near the edge.", "The shift exceeds the gap that it corrects, so the strength of the absorption near the edge is uncertain. Where that absorption is strong, the index is uncertain too, even at long wavelengths. In a magnet one shift for all transitions is crude, and those within an ion's own shell, which colour many such crystals, are missing."]}, "run_times": {"this_property": ["HSE06 single point with band energies (8 atoms, 4×4×4 k-mesh, bands at 2 k-points, spin-polarised): 30 s on 16 vCPUs (AMD EPYC).", "r²SCAN+U single point with independent-particle optics, 2 runs (8 atoms, 384 k-points, spin-polarised): 16 s (1 k-point for the optics, 21 empty bands) and 1.8 min (34 empty bands) on 16 vCPUs (AMD EPYC).", "Together these used 41 vCPU-minutes."]}}